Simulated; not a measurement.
{"title": "H* + H* → H₂(g), at neighbouring atoms of two dimers in one row (Si–H and Si–H) on Si(001)-2×1, with one C atom in the nearest like top site that isn't bonded to the site", "sort": "recombinative desorption", "process": "epitaxy on Si from the vapour, or its doping, pretreatment or contamination", "equation": "H* + H* → H₂(g)", "surface": "Si(001)-2×1, with one C atom in the nearest like top site that isn't bonded to the site: rows of dimers, eight to a cell. It is clean but for the reacting site. The site is neighbouring atoms of two dimers in one row (Si and Si), which each bear H. In the equation, * marks a group on the surface.", "series": [{"series": "recombinative desorption, as a guest atom changes (reaction: H* + H* → H₂(g); crystal: Si; face: (001)-2×1; cover of the other sites: none; at neighbouring atoms of two dimers in one row (Si–H and Si–H))", "what_changes": "a guest atom", "here": "with one C atom in the nearest like top site that isn't bonded to the site"}, {"series": "recombinative desorption, as the site changes (reaction: H* + H* → H₂(g); crystal: Si; face: (001)-2×1; cover of the other sites: none; a guest atom: with one C atom in the nearest like top site that isn't bonded to the site)", "what_changes": "the site", "here": "at neighbouring atoms of two dimers in one row (Si–H and Si–H)"}, {"series": "recombinative desorption, as the reaction changes (crystal: Si; face: (001)-2×1; cover of the other sites: none; site: neighbouring atoms of two dimers in one row; a guest atom: with one C atom in the nearest like top site that isn't bonded to the site)", "what_changes": "the reaction", "here": "H* + H* → H₂(g), at neighbouring atoms of two dimers in one row (Si–H and Si–H)"}, {"series": "recombinative desorption, as the cover of the other sites changes (reaction: H* + H* → H₂(g); crystal: Si; face: (001)-2×1; a guest atom: with one C atom in the nearest like top site that isn't bonded to the site; at neighbouring atoms of two dimers in one row (Si–H and Si–H))", "what_changes": "the cover of the other sites", "here": "none"}], "method": {"slab": "The slab has 7 atomic layers, and was built at the bulk's r²SCAN+rVV10 lattice constants. Its lowest two layers are held, as is the underside's ending of H. The top's reconstruction and cover were chosen, and weren't tested against others. For this record DFT relaxed all but the 64 held atoms of the slab's 146 (Si₁₁₁CH₃₄), in a periodic cell of 15.37 by 15.37 Å at 90° (2.36 nm²) that is 22.5 Å high.", "dft": "Plane-wave PAW DFT in our DFT code, with a cutoff of 510 eV (around which the plane waves fade out), the single k-point (0.25, 0.25), Gaussian smearing of 0.02 eV and a dipole correction. Each gas is one molecule in a box, at the same cutoff. Structures were converged on r²SCAN+rVV10's own forces, to 0.03 eV/Å unless a doubt says otherwise, by our optimiser, in which a learned potential only chooses the next point. Each energy is then a single point with a search for lower electronic states, magnetic ones included. The values in HSE06-D3(BJ), rev-vdW-DF2 and RPBE are such single points on r²SCAN+rVV10's structures, and not those methods' own minima or saddles. RPBE has no dispersion term, so can put a state that dispersion binds, as it does a large adsorbed molecule, far too high.", "search": "Paths were searched with the potential PET-MAD (PET-MAD-S 1.6, learned from r²SCAN without spin), with D3(BJ) added. From 1 choice of reacting atoms it relaxed 95 poses with the bonds half made, tried to climb from 1 of them to saddles, and drove the bonds from 10 other starts, and found 11 paths, repeats included. One of the lowest paths was then tried in DFT. Each saddle has a negative curvature in DFT, and was followed down on both sides. A lower path, or another reaction altogether, may exist.", "zero_point_terms": "They are harmonic, from the vibrations of 9 atoms at and around the reacting bonds, with all the others held. Each is for r²SCAN+rVV10's own states, and needn't suit a method whose value is between others."}, "known_errors": ["This sort of step missed our check against measurements. Against 6 measured barriers to the desorption of H₂ from Si, Ge and diamond, and of HCl and HBr from Ge, with zero-point terms added and the lowest of our mechanisms for each, r²SCAN+rVV10 was off by 0.33 eV on average (15% of their mean size), and too high in 4. On the same structures the error was 0.34 eV (15%) in HSE06-D3(BJ), 0.43 eV (19%) in rev-vdW-DF2, 0.49 eV (21%) in RPBE. Of 8 differences over 0.3 eV between those cases, r²SCAN+rVV10 had the right sign in 8, and was off by 0.63 eV (39%) on average. Most of the references rest on desorption peaks with an assumed prefactor, and are uncertain by about 15%. The largest misses, on diamond, are each for one mechanism. ", "In 94 random steps of this kind, a second search with two to four times the tries found a path more than 0.1 eV lower, or one with no barrier, in 6, where barriers averaged 1.0 eV. Six slower ones hadn't ended, and neither search can find a mechanism that wasn't among its routes.", "On our structures, mostly of non-metals, VASP's single points repeated 133 of r²SCAN+rVV10's barriers to 0.008 eV on average (1% of their mean size), and 159 reaction energies to 0.012 eV (1%). A finer k-mesh moved such values by under 0.01 eV on average (under 1%), and by 0.17 eV at most.", "Energies are electronic ones, extrapolated to no smearing, with no zero-point, thermal or entropy terms and no spin–orbit coupling. They hold for this slab and coverage, and the slab's size wasn't varied for this case."], "doubts": ["Some of these results are doubtful; see the notes after them."], "reacting_bonds": {"site_and_mechanism": "the two groups join and leave", "bonds_to_form": ["H145–H146"], "bonds_to_break": ["Si11–H145", "Si15–H146"]}, "outcome": "One saddle was found on the path.", "values": [{"quantity": "barrier", "definition": "The energy of the saddle less that of the surface before the step.", "eV": {"r²SCAN+rVV10": 2.26, "HSE06-D3(BJ)": 2.24, "rev-vdW-DF2": 2.01, "RPBE": 2.07}, "agreement": "The slab's 3 methods with dispersion span 0.25 eV, or 11% of r²SCAN+rVV10's value.", "zero_point_term_to_add_eV": {"r²SCAN+rVV10": -0.1}}, {"quantity": "reverse barrier", "definition": "The energy of the saddle less that of the path's end.", "eV": {"r²SCAN+rVV10": 0.18, "HSE06-D3(BJ)": 0.19, "rev-vdW-DF2": 0.1, "RPBE": 0.19}, "agreement": "The slab's 3 methods with dispersion span 0.09 eV, or 50% of r²SCAN+rVV10's value.", "zero_point_term_to_add_eV": {"r²SCAN+rVV10": 0.03}}, {"quantity": "reaction energy", "definition": "The energy of the products apart less that of the surface before the step. It's negative where the step releases energy. The surface after is the lowest of 3 relaxed forms.", "eV": {"r²SCAN+rVV10": 2.01, "HSE06-D3(BJ)": 1.9, "rev-vdW-DF2": 1.55, "RPBE": 1.43}, "agreement": "The slab's 3 methods with dispersion agree on the sign, and span 0.46 eV, or 23% of r²SCAN+rVV10's value. RPBE, without dispersion, has the same sign as r²SCAN+rVV10.", "zero_point_term_to_add_eV": {"r²SCAN+rVV10": -0.16}}, {"quantity": "reaction energy before anything leaves", "definition": "The energy of the path's end less that of the surface before the step.", "eV": {"r²SCAN+rVV10": 2.08, "HSE06-D3(BJ)": 2.05}, "zero_point_term_to_add_eV": {"r²SCAN+rVV10": -0.12}}, {"quantity": "desorption energy of what leaves", "definition": "The energy of the products apart less that of the path's end. It includes the surface's relaxation afterwards, and no barrier to it was searched for.", "eV": {"r²SCAN+rVV10": -0.07, "HSE06-D3(BJ)": -0.15}, "zero_point_term_to_add_eV": {"r²SCAN+rVV10": -0.04}}], "rate_constants": {"about": "log₁₀ of rates in s⁻¹ over one saddle at one site, by harmonic transition-state theory. Each takes its method's energies, and r²SCAN+rVV10's quantum vibrations of the atoms that the zero-point terms cover, with those under 50 cm⁻¹ raised to that. The spread is that of the methods with dispersion. It isn't the whole error, since tunnelling, other paths, anharmonic motion and the other atoms' entropy are left out. None is given where a barrier is too low for the theory, or from a molecule that the method binds by under 3kT. They haven't been checked against measurements, and aren't rates of growth or etching.", "tables": [{"of": "From the surface before the step over the saddle.", "rates": [{"celsius": 400, "log10_per_second": {"r²SCAN+rVV10": -2.7, "HSE06-D3(BJ)": -2.6, "rev-vdW-DF2": -0.9, "RPBE": -1.3}, "spread_in_decades": 1.8}, {"celsius": 600, "log10_per_second": {"r²SCAN+rVV10": 1.1, "HSE06-D3(BJ)": 1.2, "rev-vdW-DF2": 2.5, "RPBE": 2.2}, "spread_in_decades": 1.4}, {"celsius": 800, "log10_per_second": {"r²SCAN+rVV10": 3.5, "HSE06-D3(BJ)": 3.6, "rev-vdW-DF2": 4.6, "RPBE": 4.4}, "spread_in_decades": 1.1}, {"celsius": 1000, "log10_per_second": {"r²SCAN+rVV10": 5.2, "HSE06-D3(BJ)": 5.2, "rev-vdW-DF2": 6.1, "RPBE": 5.9}, "spread_in_decades": 0.9}]}]}, "notes": ["HSE06-D3(BJ)'s values are less sure, since the program warned of the surface before the step, the saddle, the path's end and the surface after the step (dispersion reference change)."], "states": {"about": "All of these are r²SCAN+rVV10's, unless a key names another method. An atom's number is its place in the cell, and a bonded neighbour is any atom within about 1.3 times the sum of the covalent radii, which at a saddle can be a mere contact. Energies count from the surface before the step, with any arriving gas far away. An imaginary wavenumber is from DFT's curvature along a direction that the optimiser's model gave, so its size is a lower limit. Stiff vibrations are the harmonic ones above 1300 cm⁻¹, of the atoms around the reacting bonds alone. Bader's charges are left out where their basins were doubtful, and on a slab with covalent bonds between like atoms, where their signs can mislead. Löwdin's are on another scale, and are too positive by the electrons that their orbitals miss, as their mean shows. Atoms' moments are Hirshfeld's. A slab's gap and edges are those of the whole thin slab at its k-points, surface states and underside included, so they aren't the material's own. Those points omit Γ, so they can overstate even the slab's gap, and serve only to compare states. Where a molecule has no bound empty level, its LUMO is a state of its box. The dipole is the whole cell's, and is positive where its positive end is on top.", "in_order": [{"state": "the surface before the step", "is": "a minimum", "energy_eV": 0.0, "lengths_Å": {"H145–H146": 3.97, "Si11–H145": 1.49, "Si15–H146": 1.49}, "stiff_vibrations_per_cm": [2160, 2164], "bonded_neighbours_Å": {"Si11": "H145 1.49, Si12 2.39, Si27 2.39, Si23 2.41", "Si15": "H146 1.49, Si31 2.39, Si27 2.39, Si16 2.39", "H145": "Si11 1.49", "H146": "Si15 1.49"}, "loewdin_charges_e": {"Si11": 0.15, "Si15": 0.17, "H145": -0.04, "H146": -0.04, "mean of all atoms": 0.04}, "moments_muB": {"cell": 0.0, "Si16": -0.56, "Si12": 0.56}, "gap_eV": {"r²SCAN+rVV10": 0.58, "HSE06-D3(BJ)": 0.94}, "band_edges_from_the_vacuum_eV": {"r²SCAN+rVV10": {"highest_filled": -5.16, "lowest_empty": -4.58}, "HSE06-D3(BJ)": {"highest_filled": -5.31, "lowest_empty": -4.37}}, "dipole_e_Å": -0.14}, {"state": "the path's start", "is": "a minimum", "energy_eV": 0.0, "lengths_Å": {"H145–H146": 3.96, "Si11–H145": 1.49, "Si15–H146": 1.49}}, {"state": "the saddle", "is": "a saddle", "energy_eV": 2.26, "lengths_Å": {"H145–H146": 0.83, "Si11–H145": 2.16, "Si15–H146": 2.15}, "angles_deg": {"Si11–H145–H146": 134, "Si15–H146–H145": 132}, "imaginary_wavenumber_per_cm": 270, "stiff_vibrations_per_cm": [2722], "bonded_neighbours_Å": {"Si11": "Si27 2.35, Si12 2.37, Si23 2.44", "Si15": "Si27 2.36, Si16 2.37, Si31 2.41", "H145": "H146 0.83", "H146": "H145 0.83"}, "loewdin_charges_e": {"Si11": 0.02, "Si15": 0.03, "H145": 0.01, "H146": 0.02, "mean of all atoms": 0.04}, "moments_muB": {"cell": 0.0, "Si12": 0.54, "Si16": -0.53}, "gap_eV": {"r²SCAN+rVV10": 0.54, "HSE06-D3(BJ)": 0.87}, "dipole_e_Å": -0.16}, {"state": "the path's end", "is": "a minimum", "energy_eV": 2.08, "lengths_Å": {"H145–H146": 0.74, "Si11–H145": 3.43, "Si15–H146": 3.3}, "stiff_vibrations_per_cm": [4370], "bonded_neighbours_Å": {"Si11": "Si12 2.32, Si27 2.36, Si23 2.39", "Si15": "Si16 2.32, Si31 2.36, Si27 2.37", "H145": "H146 0.74", "H146": "H145 0.74"}, "loewdin_charges_e": {"Si11": 0.01, "Si15": 0.03, "H145": 0.04, "H146": 0.04, "mean of all atoms": 0.04}, "moments_muB": {"cell": 0.0, "Si12": 0.47, "Si16": -0.46, "Si15": 0.43}, "gap_eV": {"r²SCAN+rVV10": 0.54, "HSE06-D3(BJ)": 0.87}, "dipole_e_Å": -0.17}, {"state": "the surface after the step", "is": "a minimum", "bonded_neighbours_Å": {"Si11": "Si12 2.34, Si27 2.38, Si23 2.38", "Si15": "Si16 2.33, Si31 2.41, Si27 2.41"}, "loewdin_charges_e": {"Si11": 0.22, "Si15": -0.13, "mean of all atoms": 0.04}, "gap_eV": {"r²SCAN+rVV10": 0.55, "HSE06-D3(BJ)": 0.94}, "band_edges_from_the_vacuum_eV": {"r²SCAN+rVV10": {"highest_filled": -5.28, "lowest_empty": -4.72}, "HSE06-D3(BJ)": {"highest_filled": -5.44, "lowest_empty": -4.5}}, "dipole_e_Å": -0.26}, {"state": "the leaving gas", "is": "a molecule of H₂", "lengths_Å": {"H145–H146": 0.74}, "stiff_vibrations_per_cm": [4431], "bonded_neighbours_Å": {"H145": "H146 0.74", "H146": "H145 0.74"}, "loewdin_charges_e": {"H145": 0.04, "H146": 0.04, "mean of all atoms": 0.04}, "homo_lumo_gap_eV": {"r²SCAN+rVV10": 10.91, "HSE06-D3(BJ)": 11.49}}]}, "structures": {"about": "Positions in Å of the reacting groups and the atoms that hold them, with the vacuum along +z. The slab is periodic in its plane, so two bonded atoms may be printed a cell apart. The minima and saddles are r²SCAN+rVV10's.", "the path's start": "Si11 8.37 7.56 15.00; Si12 10.76 7.69 14.96; Si15 8.42 11.53 14.99; Si16 10.81 11.56 14.92; Si23 7.89 5.55 13.77; Si27 7.78 9.55 13.80; Si31 7.79 13.48 13.77; H145 7.87 7.59 16.40; H146 7.89 11.56 16.38", "the saddle": "Si11 8.39 7.64 14.93; Si12 10.76 7.72 14.92; Si15 8.42 11.42 14.97; Si16 10.78 11.55 14.88; Si23 7.88 5.54 13.81; Si27 7.78 9.54 13.69; Si31 7.78 13.45 13.84; H145 8.17 9.11 16.50; H146 8.17 9.94 16.51", "the path's end": "Si11 8.42 7.55 14.87; Si12 10.74 7.68 14.93; Si15 8.46 11.55 14.89; Si16 10.77 11.58 14.85; Si23 7.89 5.51 13.75; Si27 7.77 9.56 13.82; Si31 7.79 13.52 13.77; H145 8.31 9.29 17.83; H146 8.32 10.03 17.82"}, "notes_on_the_results": {"doubts": ["A further relaxation, which began with an unpaired electron on each lone dangling bond, lowered the surface before the step by 0.18 eV in r²SCAN+rVV10, and the values use that form. The way to it wasn't calculated, and any other state with two such bonds may be too high by about as much.", "In at least one state a bare dimer is flat, with opposed spins, where the clean face's are buckled. ", "The products apart lie below the path's end, so the surface or the molecule has rearranged, and the desorption energy is no plain binding energy."]}, "run_times": ["relaxations with the learned potential PET-MAD and D3(BJ) (146 atoms): 56 s on 8 vCPUs (AMD EPYC).", "r²SCAN+rVV10 relaxation in our DFT code, with the learned potential PET-MAD choosing the steps, 8 runs (144 to 148 atoms): 46 to 316 s each on 16 vCPUs (AMD EPYC, Intel Xeon).", "r²SCAN+rVV10 single point in our DFT code, with a search for lower electronic states, 11 runs (144 to 146 atoms): 138 to 327 s each on 16 vCPUs (AMD EPYC, Intel Xeon).", "search for the step's paths with the learned potential PET-MAD and D3(BJ) (146 atoms): 802 s on 16 vCPUs (AMD EPYC).", "r²SCAN+rVV10 search for saddles and their ends in our DFT code, with the learned potential PET-MAD choosing the steps (146 atoms): 900 s on 16 vCPUs (AMD EPYC).", "r²SCAN+rVV10 relaxation of a molecule in our DFT code, with the learned potential PET-MAD choosing the steps (2 atoms): 11 s on 8 vCPUs (AMD EPYC).", "r²SCAN+rVV10 single point of a molecule in our DFT code, with a search for lower electronic states (2 atoms): 14 s on 8 vCPUs (AMD EPYC).", "rev-vdW-DF2 single point of a molecule in our DFT code, with a search for lower electronic states (2 atoms): 8 s on 8 vCPUs (AMD EPYC).", "RPBE single point of a molecule in our DFT code, with a search for lower electronic states (2 atoms): 5 s on 8 vCPUs (AMD EPYC).", "HSE06-D3(BJ) single point of a molecule in our DFT code, with a search for lower electronic states (2 atoms): 8 s on 8 vCPUs (AMD EPYC).", "rev-vdW-DF2 single point in our DFT code, with a search for lower electronic states (146 atoms): 165 s on 16 vCPUs (AMD EPYC).", "RPBE single point in our DFT code, with a search for lower electronic states (146 atoms): 150 s on 16 vCPUs (AMD EPYC).", "HSE06-D3(BJ) single point in our DFT code, with a search for lower electronic states (146 atoms): 683 s on 16 vCPUs (AMD EPYC).", "rev-vdW-DF2 single points on 3 structures in our DFT code, with a search for lower electronic states (146 atoms): 695 s on 16 vCPUs (AMD EPYC).", "RPBE single points on 3 structures in our DFT code, with a search for lower electronic states (146 atoms): 657 s on 16 vCPUs (AMD EPYC).", "HSE06-D3(BJ) single points on 3 structures in our DFT code, with a search for lower electronic states (146 atoms): 2,377 s on 16 vCPUs (AMD EPYC).", "r²SCAN+rVV10 force constants by finite differences in our DFT code, 4 runs (144 to 146 atoms): 731 to 2,551 s each on 16 vCPUs (AMD EPYC, Intel Xeon).", "r²SCAN+rVV10 force constants by finite differences in our DFT code (2 atoms): 25 s on 8 vCPUs (AMD EPYC)."]}